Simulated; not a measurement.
{"formula": "SrMoO4", "space_group": "I4_1/a", "property": "the gap, split-off energies, and Rashba and valley splittings of an insulator", "method": {"name": "a study of the band edges with spin–orbit coupling, starting from the crystal as relaxed in r²SCAN", "program": "dft", "settings": {"functional": "r2SCAN"}, "run_in": "r²SCAN with spin–orbit coupling", "as_run": ["The DFT code calculated the crystal again in r²SCAN with spin–orbit coupling, self-consistently and with no atom moved."], "in_general": "The DFT code finds the band edges self-consistently with spin–orbit coupling, on the ground state's structure. A Rashba or other linear coefficient is half the slope at which the spins' branches part, from where time reversal joins them. In r²SCAN, split-off energies lie typically 5% under the measurements in Carrier and Wei (arXiv:cond-mat/0403409). One giant Rashba splitting matches Sakano's photoemission (arXiv:1205.3005). The gaps are too narrow. The DFT code gives the levels and spins. Our own scripts take their differences and slopes, and take the crystal field out of a split-off energy by Hopfield's model."}, "notes": ["The DFT code calculated the crystal again in r²SCAN with spin–orbit coupling, self-consistently and with no atom moved.", "The crystal has an inversion, which with time reversal keeps every level twofold, so no band's spins are split."], "structure": {"origin_choice": 2, "cell": {"a": 5.411, "c": 11.987}, "sites": [["Sr", "4a", 0, 0.25, 0.125], ["Mo", "4b", 0, 0.25, 0.625], ["O", "16f", 0.138, 0.0137, 0.7065]], "relaxed_in": "r²SCAN", "starting_structure": "a measured one from the Crystallography Open Database"}, "values": {"band_gap_with_spin–orbit_coupling_in_r²SCAN_in_eV": 4.16, "split-off_energy_of_the_valence_edge_in_r²SCAN_in_eV": null, "spin_splitting_at_the_valence_edge_in_r²SCAN_in_meV": 0, "linear_coefficient_of_the_valence_edge's_spin_splitting_in_r²SCAN_in_eV_Å": 0, "share_of_Rashba's_pattern_in_the_valence_edge's_spins_in_r²SCAN_in_%": 0, "share_of_the_valence_edge's_spins_on_one_axis_in_r²SCAN_in_%": null, "overall_share_of_the_valence_edge's_spins_on_one_axis_in_r²SCAN_in_%": null, "split-off_energy_of_the_conduction_edge_in_r²SCAN_in_eV": null, "spin_splitting_at_the_conduction_edge_in_r²SCAN_in_meV": 0, "linear_coefficient_of_the_conduction_edge's_spin_splitting_in_r²SCAN_in_eV_Å": 0, "share_of_Rashba's_pattern_in_the_conduction_edge's_spins_in_r²SCAN_in_%": 0, "share_of_the_conduction_edge's_spins_on_one_axis_in_r²SCAN_in_%": null, "overall_share_of_the_conduction_edge's_spins_on_one_axis_in_r²SCAN_in_%": null, "valley_splitting_of_the_valence_edge_in_r²SCAN_in_meV": 0}, "notes_on_the_results": {"notes": ["Band gap with the coupling: 4.16 eV, direct, at Γ, against 4.16 eV without it.", "Without the coupling, the valence edge at Γ has three levels within 290 meV. With it, the second pair of levels there lies 13 meV lower than the first, and the third 297 meV lower. The closest fit to one threefold level has a split-off energy of 19 meV. That doesn't count as a value, since unrelated levels can fit so small an energy by chance.", "Without the coupling, the conduction edge isn't a threefold level that lies clear of the other bands, so it gets no split-off energy."]}, "run_times": {"this_calculation": ["r²SCAN+SOC single point with band energies (12 atoms, 75 k-points, with a search for the band edges over many further k-points): 41 s on 16 vCPUs (Intel Xeon)."]}}